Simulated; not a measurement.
{"title": "N₂(g) → N₂*, at two top atoms that face each other across a trough (bare Si and bare C) on otherwise H-covered 4H-SiC(11-20)", "sort": "addition to dangling bonds", "process": "epitaxy on 4H-SiC from the vapour, or its doping, pretreatment or contamination", "equation": "N₂(g) → N₂*", "surface": "H-covered 4H-SiC(11-20): the unreconstructed a-plane. Each dangling bond bears H, except at the reacting site. The site is two top atoms that face each other across a trough (Si and C), which are bare. What it costs to uncover a site isn't counted. In the equation, * marks a group on the surface.", "molecules": ["nitrogen"], "series": [{"series": "addition to dangling bonds, as the reaction changes (crystal: 4H-SiC; face: (11-20); cover of the other sites: H; at two top atoms that face each other across a trough (bare Si and bare C))", "what_changes": "the reaction", "here": "N₂(g) → N₂*"}], "method": {"slab": "The slab has 5 atomic layers, and was built at the bulk's r²SCAN+rVV10 lattice constants. Its lowest layer is held, as is the underside's ending of H. The top's reconstruction and cover were chosen, and weren't tested against others. For this record DFT relaxed all but the 32 held atoms of the slab's 110 (Si₄₀C₄₀H₃₀), in a periodic cell of 10.65 by 10.07 Å at 90° (1.07 nm²) that is 22.5 Å high.", "dft": "Plane-wave PAW DFT in our DFT code, with a cutoff of 510 eV (around which the plane waves fade out), a 2×2 mesh of k-points shifted from Γ by 0.5 and 0.5 of a step, Gaussian smearing of 0.02 eV and a dipole correction. Each gas is one molecule in a box, at the same cutoff. Structures were converged on r²SCAN+rVV10's own forces, to 0.03 eV/Å unless a doubt says otherwise, by our optimiser, in which a learned potential only chooses the next point. Each energy is then a single point with a search for lower electronic states, magnetic ones included. The values in HSE06-D3(BJ), rev-vdW-DF2, RPBE and ωB97M-V are such single points on r²SCAN+rVV10's structures, and not those methods' own minima or saddles. RPBE has no dispersion term, so can put a state that dispersion binds, as it does a large adsorbed molecule, far too high.", "search": "Paths were searched with the potential PET-MAD (PET-MAD-S 1.6, learned from r²SCAN without spin), with D3(BJ) added. From 1 choice of reacting atoms it relaxed 240 poses with the bonds half made, tried to climb from 1 of them to saddles, and drove the bonds from 30 other starts, and found 21 paths, repeats included. One of the lowest paths was then tried in DFT. A path, or another reaction altogether, may exist.", "zero_point_terms": "They are harmonic, from the vibrations of 16 atoms at and around the reacting bonds, with all the others held. Each is for r²SCAN+rVV10's own states, and needn't suit a method whose value is between others.", "warnings": "The optimiser's points go through the program's interface for dynamics, which can warn of a trajectory's energy whenever the search jumps to an unrelated structure. A real change of electronic state at a given structure shows against its single point, and is then listed as a doubt."}, "known_errors": ["This sort of step missed our check against measurements. Against the measured activation energy of acetylene's sticking on Si(001), with zero-point terms added and the lowest of our mechanisms, r²SCAN+rVV10 was 0.50 eV too low (311% of its size). On the same structures the error was 0.48 eV (302%) in HSE06-D3(BJ), 0.41 eV (255%) in rev-vdW-DF2, 0.01 eV (6%) in RPBE. An apparent activation energy of sticking is only a rough measure of the saddle's energy from the gas.", "In 94 random steps of this kind, a second search with two to four times the tries found a path more than 0.1 eV lower, or one with no barrier, in 6, where barriers averaged 1.0 eV. Six slower ones hadn't ended, and neither search can find a mechanism that wasn't among its routes.", "On our structures, mostly of non-metals, VASP's single points repeated 133 of r²SCAN+rVV10's barriers to 0.008 eV on average (1% of their mean size), and 159 reaction energies to 0.012 eV (1%). A finer k-mesh moved such values by under 0.01 eV on average (under 1%), and by 0.17 eV at most.", "Energies are electronic ones, extrapolated to no smearing, with no zero-point, thermal or entropy terms and no spin–orbit coupling. They hold for this slab and coverage, and the slab's size wasn't varied for this case."], "reacting_bonds": {"where_the_product's_search_began": "one N atom bonds to each site", "bonds_to_form": ["N111–Si9", "N112–C7"]}, "outcome": "No path for this step was found, so the barrier is unknown. One search ended thus: “The path has a hump, at which no saddle was found.” The product is the lowest that a separate search with the potential found, relaxed by DFT.", "values": [{"quantity": "barrier", "definition": "No path was found.", "eV": null}, {"quantity": "adsorption energy, with a bond of the step's already formed", "definition": "The energy of the adsorbed complex less that of the reactants apart. In that state Si9–N111 formed already, so the step has begun. Only places near the reacting sites were searched.", "eV": {"r²SCAN+rVV10": -0.6, "HSE06-D3(BJ)": -0.51, "rev-vdW-DF2": -0.55, "RPBE": 0.05}, "agreement": "The slab's 3 methods with dispersion agree on the sign, and span 0.09 eV, or 15% of r²SCAN+rVV10's value. RPBE, without dispersion, has the opposite sign to r²SCAN+rVV10.", "zero_point_term_to_add_eV": {"r²SCAN+rVV10": 0.09}}, {"quantity": "reaction energy", "definition": "The energy of the surface after the step less that of the reactants apart. It's negative where the step releases energy.", "eV": {"r²SCAN+rVV10": -0.58, "HSE06-D3(BJ)": -0.62, "rev-vdW-DF2": -0.57, "RPBE": 0.08}, "agreement": "The slab's 3 methods with dispersion agree on the sign, and span 0.05 eV, or 9% of r²SCAN+rVV10's value. RPBE, without dispersion, has the opposite sign to r²SCAN+rVV10.", "zero_point_term_to_add_eV": {"r²SCAN+rVV10": 0.09}}], "states": {"about": "All of these are r²SCAN+rVV10's, unless a key names another method. An atom's number is its place in the cell, and a bonded neighbour is any atom within about 1.3 times the sum of the covalent radii, which at a saddle can be a mere contact. Energies count from the surface before the step, with any arriving gas far away. Stiff vibrations are the harmonic ones above 1300 cm⁻¹, of the atoms around the reacting bonds alone. A slab's gap and edges are those of the whole thin slab at its k-points, surface states and underside included, so they aren't the material's own. Those points omit Γ, so they can overstate even the slab's gap, and serve only to compare states. Where a molecule has no bound empty level, its LUMO is a state of its box. The dipole is the whole cell's, and is positive where its positive end is on top.", "in_order": [{"state": "the surface before the step", "is": "a minimum", "stiff_vibrations_per_cm": [2120, 2130, 3044, 3045], "bonded_neighbours_Å": {"C7": "Si25 1.80, Si5 1.80, Si10 1.81", "Si9": "C23 1.80, C8 1.81, C11 1.82"}, "bader_charges_e": {"C7": -2.75, "Si9": 2.68}, "gap_eV": {"r²SCAN+rVV10": 1.07, "HSE06-D3(BJ)": 1.57}, "band_edges_from_the_vacuum_eV": {"r²SCAN+rVV10": {"highest_filled": -4.66, "lowest_empty": -3.58}, "HSE06-D3(BJ)": {"highest_filled": -4.92, "lowest_empty": -3.34}}, "dipole_e_Å": -0.08}, {"state": "the arriving gas", "is": "a molecule of N₂", "stiff_vibrations_per_cm": [2432], "bonded_neighbours_Å": {"N111": "N112 1.09", "N112": "N111 1.09"}, "bader_charges_e": {"N111": 0.0, "N112": 0.0}, "homo_lumo_gap_eV": {"r²SCAN+rVV10": 9.16, "HSE06-D3(BJ)": 10.84}}, {"state": "the adsorbed complex", "is": "a minimum off the path, the lowest that was found with the gas whole, which may lie at another site", "energy_eV": -0.6, "lengths_Å": {"N111–Si9": 1.86, "N112–C7": 2.15}, "stiff_vibrations_per_cm": [1857, 2138, 2149, 3026, 3039], "bonded_neighbours_Å": {"C7": "Si25 1.83, Si5 1.83, Si10 1.84", "Si9": "C23 1.84, C8 1.84, C11 1.85, N111 1.86", "N111": "N112 1.16, Si9 1.86", "N112": "N111 1.16"}, "bader_charges_e": {"C7": -2.43, "Si9": 2.95, "N111": -0.62, "N112": 0.02, "sum over the atoms from the gas": -0.6}, "gap_eV": {"r²SCAN+rVV10": 2.01, "HSE06-D3(BJ)": 2.91}, "dipole_e_Å": -0.11}, {"state": "the surface after the step", "is": "a minimum", "energy_eV": -0.58, "lengths_Å": {"N111–Si9": 1.82, "N112–C7": 1.58}, "stiff_vibrations_per_cm": [1503, 2168, 2176, 3014, 3025], "bonded_neighbours_Å": {"C7": "N112 1.58, Si25 1.87, Si5 1.89, Si10 1.92", "Si9": "N111 1.82, C23 1.85, C11 1.87, C8 1.89", "N111": "N112 1.24, Si9 1.82", "N112": "N111 1.24, C7 1.58"}, "bader_charges_e": {"C7": -1.95, "Si9": 2.94, "N111": -0.82, "N112": -0.23, "sum over the atoms from the gas": -1.05}, "gap_eV": {"r²SCAN+rVV10": 1.79, "HSE06-D3(BJ)": 2.92}, "band_edges_from_the_vacuum_eV": {"r²SCAN+rVV10": {"highest_filled": -4.9, "lowest_empty": -3.11}, "HSE06-D3(BJ)": {"highest_filled": -5.49, "lowest_empty": -2.57}}, "dipole_e_Å": -0.29}]}, "structures": {"about": "Positions in Å of the reacting groups and the atoms that hold them, with the vacuum along +z. The slab is periodic in its plane, so two bonded atoms may be printed a cell apart. The minima and saddles are r²SCAN+rVV10's.", "the surface before the step": "Si5 0.91 2.61 13.37; C7 0.91 4.41 13.32; C8 6.16 4.37 13.35; Si9 4.52 5.11 13.10; Si10 -0.80 5.03 13.37; C11 4.45 6.92 13.32; C23 3.54 4.39 11.78; Si25 1.74 5.04 11.86", "the surface after the step": "Si5 0.92 2.53 13.33; C7 1.02 4.42 13.34; C8 6.07 4.38 13.37; Si9 4.31 5.06 13.29; Si10 -0.79 5.05 13.40; C11 4.43 6.92 13.31; C23 3.55 4.40 11.74; Si25 1.80 5.04 11.76; N111 3.12 4.75 14.62; N112 1.88 4.63 14.64"}, "run_times": ["relaxations with the learned potential PET-MAD and D3(BJ) (110 atoms): 29 s on 8 vCPUs (AMD EPYC).", "r²SCAN+rVV10 relaxation in our DFT code, with the learned potential PET-MAD choosing the steps, 7 runs (110 to 112 atoms): 57 to 163 s each on 16 vCPUs (AMD EPYC, AMD EPYC 9755, Intel Xeon).", "r²SCAN+rVV10 single point in our DFT code, with a search for lower electronic states, 7 runs (110 to 112 atoms): 89 to 475 s each on 16 vCPUs (AMD EPYC, AMD EPYC 9755, Intel Xeon).", "search for the step's paths with the learned potential PET-MAD and D3(BJ), 2 runs (112 atoms): 724 to 948 s each on 16 vCPUs (AMD EPYC).", "r²SCAN+rVV10 relaxation of a molecule in our DFT code, with the learned potential PET-MAD choosing the steps (2 atoms): 23 s on 8 vCPUs (AMD EPYC).", "r²SCAN+rVV10 single point of a molecule in our DFT code, with a search for lower electronic states (2 atoms): 21 s on 8 vCPUs (AMD EPYC).", "r²SCAN+rVV10 search for saddles and their ends in our DFT code, with the learned potential PET-MAD choosing the steps, 2 runs (112 atoms): 1,009 to 1,148 s each on 16 vCPUs (AMD EPYC).", "search for the lowest product with the learned potential PET-MAD and D3(BJ) (112 atoms): 188 s on 16 vCPUs (AMD EPYC).", "rev-vdW-DF2 single point of a molecule in our DFT code, with a search for lower electronic states (2 atoms): 19 s on 8 vCPUs (AMD EPYC).", "RPBE single point of a molecule in our DFT code, with a search for lower electronic states (2 atoms): 11 s on 8 vCPUs (AMD EPYC).", "HSE06-D3(BJ) single point of a molecule in our DFT code, with a search for lower electronic states (2 atoms): 18 s on 8 vCPUs (AMD EPYC).", "rev-vdW-DF2 single point in our DFT code, with a search for lower electronic states, 4 runs (110 to 112 atoms): 41 to 137 s each on 16 vCPUs (AMD EPYC, AMD EPYC 9755, Intel Xeon).", "RPBE single point in our DFT code, with a search for lower electronic states, 4 runs (110 to 112 atoms): 26 to 98 s each on 16 vCPUs (AMD EPYC, AMD EPYC 9755, Intel Xeon).", "HSE06-D3(BJ) single point in our DFT code, with a search for lower electronic states, 4 runs (110 to 112 atoms): 214 to 466 s each on 16 vCPUs (AMD EPYC, AMD EPYC 9755).", "r²SCAN+rVV10 force constants by finite differences in our DFT code, 4 runs (110 to 112 atoms): 508 to 885 s each on 16 vCPUs (AMD EPYC, Intel Xeon).", "r²SCAN+rVV10 force constants by finite differences in our DFT code (2 atoms): 45 s on 8 vCPUs (AMD EPYC).", "ωB97M-V single point in our DFT code, with a search for lower electronic states, 2 runs (112 atoms): 919 to 997 s each on 16 vCPUs (AMD EPYC)."]}